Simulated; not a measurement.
{"formula": "FePtGaO6", "space_group": "P-31c", "property": "electronic permittivity and Born charges", "method": {"name": "HSE06 perturbation theory, with the ions held, on the structure from r²SCAN+U (U = 2.5 eV on Fe), in its magnetic order and averaged over that order's domains", "program": "dft", "known_error": "In our tests of HSE06 on 15 magnetic insulators, beside four in which it gave no value or didn't finish, the electronic permittivity was typically 6% from the measured one, and no crystal's mean error was much over 10%, except in two compounds of Eu, whose values were 20 and 51% too high, but no tested crystal had a moment on a 4d or 5d metal."}, "notes": ["The indices and the reflectance, at normal incidence, hold well below the gap and above the vibrations, and the polarisability is by Clausius and Mossotti's relation. A single permittivity is a mean over directions, and the single index and the reflectance follow from the mean electronic permittivity. The principal indices are listed lowest first, and the birefringence is their spread.", "Tensors have x along a and y in the plane of a and b, and a Born tensor is that of the atom at its site's listed position, with a row for each direction of the field.", "The structure's stability wasn't tested in HSE06.", "The remaining notes are on the crystal's structure and ground state.", "With spin–orbit coupling a gap in r²SCAN+U is usually too narrow, so it needn't be nearer the real one than the gap without.", "The magnetic orders were compared without spin–orbit coupling, which is strong on Pt, and can change which is lowest.", "r²SCAN+U can choose the wrong magnetic order, or give one to a crystal that really has none."], "caution": "Some of these results are doubtful; see the notes after them.", "structure": {"cell": {"a": 5.024, "c": 8.572}, "sites": [["Fe", "2b", 0, 0, 0], ["Pt", "2c", "1/3", "2/3", 0.25], ["Ga", "2d", "2/3", "1/3", 0.25], ["O", "12i", 0.0009, 0.3424, 0.1281]], "relaxed_in": "r²SCAN+U (U = 2.5 eV on Fe)", "starting_structure": "a calculated one from the Alexandria database"}, "values": {"electronic_permittivity": 39.0, "refractive_index": 6.25, "principal_refractive_indices": [4.543, 6.944, 6.944], "birefringence": 2.401, "reflectance_below_the_gap": 0.524, "electronic_polarisability_Å3_per_formula_unit": 20.7, "electronic_permittivity_tensor": [[48.2, 0, 0], [0, 48.2, 0], [0, 0, 20.6]], "born_charges_e": [{"site": "Fe", "mean": 1.94, "tensor": [[-0.59, -4.21, 0], [4.21, -0.59, 0], [0, 0, 7.0]]}, {"site": "Pt", "mean": -0.13, "tensor": [[-1.91, 0, 0], [0, -1.91, 0], [0, 0, 3.44]]}, {"site": "Ga", "mean": 1.33, "tensor": [[2.26, 0, 0], [0, 2.26, 0], [0, 0, -0.53]]}, {"site": "O", "mean": -0.52, "tensor": [[-2.4, -1.43, -0.1], [0.5, 2.48, -0.08], [-0.02, -1.14, -1.65]]}]}, "ground_state": {"method": "r²SCAN+U", "program": "dft", "energy_above_hull_meV_per_atom": 143, "magnetic_order": "antiferromagnetic", "kind_of_order_is_decided_in_this_method": false}, "notes_on_the_results": {"notes": ["Those differ slightly, which adds to the error of any difference between the runs, and can by itself fail a check.", "The field's first k-mesh was too coarse, so HSE06's response is from a finer one.", "Where the gap without exact exchange is narrow or closed, as it is here, HSE06's electronic permittivity can be far off.", "Spin–orbit coupling closes the gap in r²SCAN+U, so these values, which leave it out, may be far off.", "In HSE06, a Born tensor on Fe differs from its transpose by over 8 e, as in very few of our runs. So the electrons may be near an instability, and these values far off.", "The remaining notes are on the crystal's structure and ground state.", "In its magnetic order, a distortion shifts atoms by up to 0.06 Å, which is averaged out in the structure that is given.", "The crystal has moments on Pt, which has no U, and in our tests on such compounds so narrow a gap in r²SCAN+U was typically a seventh of HSE06's."]}, "run_times": {"this_property": ["HSE06 single point (18 atoms, 48 k-points, spin-polarised): 4.4 min on 16 vCPUs (AMD EPYC).", "HSE06 DFPT permittivity and Born charges with their ground state (18 atoms, 48 k-points, spin-polarised): 34 min on 32 vCPUs (Intel Xeon).", "PBEsol+U single point, 8 runs (18 atoms, spin-polarised): from 13 s (48 k-points, light settings) to 1.9 min (75 k-points) on 4 vCPUs (Intel Xeon), summing to 5.6 min.", "PBEsol+U single point (18 atoms, 600 k-points, spin-polarised): 82 s on 16 vCPUs (Intel Xeon).", "PBEsol+U search for the lowest filling of the orbitals, 2 runs (18 atoms, 18 k-points, spin-polarised, light settings): 23 to 37 s each on 4 vCPUs (Intel Xeon).", "PBEsol+U single point with band energies (18 atoms, 600 k-points, bands at 234 k-points, spin-polarised): 2.1 min on 16 vCPUs (Intel Xeon).", "HSE06 DFPT permittivity and Born charges with their ground state (18 atoms, 196 k-points, further k-points of its own for the field's response, spin-polarised): 62 min on 32 vCPUs (Intel Xeon).", "Together these used 54 vCPU-hours."]}}